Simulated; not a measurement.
{"conductor": "MoSi2 (C11b)", "space_group": "I4/mmm (139)", "shape": "a free-standing (001) film with both faces ending in Si that, as cut, lies 1.29 Å above the next layer, of Mo", "atoms_in_the_bare_cut's_repeat": "Mo3Si6", "cover_on_the_upper_face": "O", "nominal_thickness_nm_at_r²SCAN's_lattice": 1.17, "series": ["The (001) films of MoSi2 (C11b) with both faces ending in Si that, as cut, lies 1.29 Å above the next layer, of Mo, with O on the upper face", "Covers on the 1.17 nm (001) film of MoSi2 (C11b) with both faces ending in Si that, as cut, lies 1.29 Å above the next layer, of Mo"], "about": "The ballistic conductance counts the channels that are open along the current, with the atoms at rest. It's the most that this perfect periodic structure could pass, with ideal contacts, and isn't a resistivity: a real line conducts far less once it's longer than a mean free path, and roughness can scatter its surface's states most.", "method": "Plane-wave PAW DFT in VASP, in r²SCAN, PBEsol and RPBE, at 450 eV, with the datasets O, Si and Mo_pv, about 13 Å of vacuum and no dipole correction. The structure is r²SCAN's, and in PBEsol and RPBE it's scaled evenly to that method's own bulk volume, without being relaxed again. The self-consistent run, which gives the work function, has a Gaussian smearing of 0.06 eV, and k-points that span 60 Å or more. In its fixed potential we took the bands and their slopes at 717 k-points in r²SCAN, on a mesh that is 2 times as fine near the Fermi level. Our own script then continued each level linearly across its cell of that mesh, found the chemical potential at 300 K, and averaged the number of open channels over the electrons' energies. The bulk's values are calculated likewise, along the same direction. The nominal thickness is that of a layer that holds the conductor's atoms at the bulk's mean volume for an atom. The adsorption energy is over the bare film and half of a molecule of O2, at 0 K and with no zero-point energy, so a negative one binds. 1 fΩ m² is 10⁻¹⁵ Ω m², and one quantum is 77.5 µS.", "structure_found_by": "It's a flat cut through the crystal. It keeps r²SCAN's bulk lattice along its plane, in the shortest repeat. PBEsol relaxed all its atoms, both as cut and from a shaken start with no symmetry. The shaken one ended no lower, to within 5 meV, so r²SCAN then relaxed the other. Longer repeats and other packings weren't searched, so it needn't be the lowest form, and a real film might reconstruct or break up. One O atom in each repeat was then set on the upper face at 6 places in turn, and the whole film was shaken and relaxed in PBEsol. Those ended up to 0.00 eV apart, and r²SCAN relaxed the lowest, in any symmetry that it nearly had and that cost it no energy. Other coverages, other orders and starts beneath the face weren't tried. The cover has one atom in each repeat of the bare film, or 9.7 per nm². It's perfectly ordered, so it changes the bands but scatters nothing. Its atoms lie 3.2 Å apart, in rows that are 3.2 Å apart and run at 0° to [010] and 45° to [110]. r²SCAN's relaxation has 0.1 eV of smearing, and k-points that span 40 Å or more. With those it also tried a start with parallel moments and one with mixed signs. No moment of 0.1 μB stayed that lowers the cell by 3 meV, so the final runs start with no spin.", "tests": "Our sums gave free electrons' exact conductance within 1% in one, two and three dimensions, but they can miscount at a node or a small gap, usually upwards, unless the mesh there is very fine. Several metals' bulk conductances are within about 1% of those that a second code, our DFT code, gave by another method, and CoSi's and CuAl2's within 3%. A finer mesh moved most tested bulks' by at most about 1%. In seven films, of Cu, Ru, Mo, NiAl, MoP, CoSi and NbAs, a cutoff of 600 eV, 5 Å more vacuum, denser k-points or a finer mesh for the bands moved r²SCAN's conductance by at most 1.1%, its excess energy by 0.4% and its work function by 0.03 eV (0.7%). ", "lab_check": "The conductance hasn't been checked against measurements. The work functions missed our check, on 24 clean faces of ten elements, in films of 1.5 nm or more, against Derry, Kern and Worth's recommended values (as arXiv:1902.07811 quotes them). On average r²SCAN's were 0.28 eV (5.9%) off, PBEsol's 0.20 eV (4.2%) and RPBE's 0.41 eV (8.7%), mostly too low, where our mark was 5%. Their changes between faces were 38 to 43% off, against a mark of 35%, though about 89% had the right sign.", "doubts": ["Some of these results are doubtful; see the notes after them."], "results": {"r²SCAN": {"ballistic_conductance_along": {"[010]": {"in_quanta_of_2e2_over_h_per_nm_of_width": 3.76, "per_area_of_the_cross_section_per_fOhm_m2": 0.248, "the_bulk's_per_fOhm_m2": 0.108, "over_the_bulk's": 2.29, "over_the_bare_film's": 1.11, "quanta_with_the_chemical_potential_shifted_by_eV": {"-0.2": 4.8, "-0.1": 3.56, "+0.1": 4.66, "+0.2": 5.48}, "conductivity_over_the_bulk's_if_all_states_had_one_lifetime": 1.7}, "[110]": {"in_quanta_of_2e2_over_h_per_nm_of_width": 3.39, "per_area_of_the_cross_section_per_fOhm_m2": 0.224, "the_bulk's_per_fOhm_m2": 0.113, "over_the_bulk's": 1.99, "over_the_bare_film's": 0.981, "quanta_with_the_chemical_potential_shifted_by_eV": {"-0.2": 4.66, "-0.1": 3.34, "+0.1": 4.19, "+0.2": 5.07}, "conductivity_over_the_bulk's_if_all_states_had_one_lifetime": 1.45}}, "density_of_states_at_the_chemical_potential_per_eV_and_atom_of_the_conductor": 0.21, "the_bulk's_density_of_states": 0.0679, "mean_of_the_two_faces'_work_functions_eV": 4.79, "adsorption_energy_eV_per_atom": -3.11}, "PBEsol": {"lengths_scaled_by": 0.9975, "ballistic_conductance_along": {"[010]": {"in_quanta_of_2e2_over_h_per_nm_of_width": 3.8, "per_area_of_the_cross_section_per_fOhm_m2": 0.251, "the_bulk's_per_fOhm_m2": 0.118, "over_the_bulk's": 2.14, "over_the_bare_film's": 0.994, "quanta_with_the_chemical_potential_shifted_by_eV": {"-0.2": 4.9, "-0.1": 3.47, "+0.1": 5.14, "+0.2": 6.15}, "conductivity_over_the_bulk's_if_all_states_had_one_lifetime": 1.51}, "[110]": {"in_quanta_of_2e2_over_h_per_nm_of_width": 3.46, "per_area_of_the_cross_section_per_fOhm_m2": 0.229, "the_bulk's_per_fOhm_m2": 0.122, "over_the_bulk's": 1.89, "over_the_bare_film's": 0.883, "quanta_with_the_chemical_potential_shifted_by_eV": {"-0.2": 4.49, "-0.1": 3.34, "+0.1": 4.87, "+0.2": 6.09}, "conductivity_over_the_bulk's_if_all_states_had_one_lifetime": 1.33}}, "density_of_states_at_the_chemical_potential_per_eV_and_atom_of_the_conductor": 0.242, "the_bulk's_density_of_states": 0.0801, "mean_of_the_two_faces'_work_functions_eV": 4.73, "adsorption_energy_eV_per_atom": -3.04}, "RPBE": {"lengths_scaled_by": 1.0085, "ballistic_conductance_along": {"[010]": {"in_quanta_of_2e2_over_h_per_nm_of_width": 3.71, "per_area_of_the_cross_section_per_fOhm_m2": 0.243, "the_bulk's_per_fOhm_m2": 0.112, "over_the_bulk's": 2.18, "over_the_bare_film's": 1.02, "quanta_with_the_chemical_potential_shifted_by_eV": {"-0.2": 4.85, "-0.1": 3.57, "+0.1": 4.96, "+0.2": 5.99}, "conductivity_over_the_bulk's_if_all_states_had_one_lifetime": 1.57}, "[110]": {"in_quanta_of_2e2_over_h_per_nm_of_width": 3.37, "per_area_of_the_cross_section_per_fOhm_m2": 0.22, "the_bulk's_per_fOhm_m2": 0.116, "over_the_bulk's": 1.9, "over_the_bare_film's": 0.896, "quanta_with_the_chemical_potential_shifted_by_eV": {"-0.2": 4.46, "-0.1": 3.43, "+0.1": 4.58, "+0.2": 5.86}, "conductivity_over_the_bulk's_if_all_states_had_one_lifetime": 1.37}}, "density_of_states_at_the_chemical_potential_per_eV_and_atom_of_the_conductor": 0.243, "the_bulk's_density_of_states": 0.0802, "mean_of_the_two_faces'_work_functions_eV": 4.66, "adsorption_energy_eV_per_atom": -2.68}}, "agreement_on_the_conductance_per_area": {"[010]": {"range_across_methods_as_percent_of_their_mean": 3, "it_is": "above the bulk's in every method"}, "[110]": {"range_across_methods_as_percent_of_their_mean": 4, "it_is": "above the bulk's in every method"}}, "inside_the_film": {"about": "In r²SCAN. The shares of the conductance along [010] weigh each state by its projections on the atoms' spheres, which favour d orbitals.", "layers": 9, "spacings_of_the_top_layers_in_the_bulk_and_here_A": [[1.288, 1.739], [1.288, 1.184], [1.334, 1.373]], "the_cover": {"atoms_per_nm2": 9.7, "height_over_the_conductor's_highest_atom_A": 0.73, "bonds_within_1.25_times_its_shortest_A": {"Si": [1.71, 1.81]}, "percent_of_the_conductance": 3.2}, "percent_of_the_conductance_by_layer_from_the_top": [["Si", 1.4], ["Mo", 31.6], ["Si", 1.1], ["Si", 1.3], ["Mo", 22.2], ["Si", 1.0], ["Si", 0.7], ["Mo", 28.2], ["Si", 9.2]]}, "structure_in_r²SCAN": {"repeat_A": [[3.2033, 0.0, 0.0], [0.0, 3.2033, 0.0]], "currents'_directions": {"[010]": [1.0, 0.0, 0.0], "[110]": [0.707, -0.707, 0.0]}, "atoms_A": [["Si", 0.015, 0.008, 7.594], ["Mo", 1.615, 1.61, 8.788], ["Si", 0.012, 0.008, 10.083], ["Si", 1.604, 1.61, 11.378], ["Mo", 0.002, 0.008, 12.673], ["Si", 1.581, 1.61, 13.973], ["Si", 0.039, 0.008, 15.346], ["Mo", 1.609, 1.61, 16.53], ["Si", 0.784, 0.008, 18.269], ["O", -0.765, 0.008, 19.001]]}, "notes_on_the_results": {"doubts": ["An atom moved by 0.8 Å from the bare film, so this has partly rebuilt itself, and may no longer have the named faces or the crystal's packing."]}, "run_times": ["r²SCAN relaxation of a bulk crystal, in VASP, 2 runs (3 atoms): 66 to 120 s each on 16 vCPUs (AMD EPYC).", "r²SCAN bands of a bulk crystal, in VASP (3 atoms): 1,870 s on 32 vCPUs (AMD EPYC).", "PBEsol relaxation of a bulk crystal, in VASP, 2 runs (3 atoms): 22 to 82 s each on 16 vCPUs (AMD EPYC).", "PBEsol bands of a bulk crystal, in VASP (3 atoms): 636 s on 32 vCPUs (AMD EPYC).", "RPBE relaxation of a bulk crystal, in VASP, 2 runs (3 atoms): 21 to 88 s each on 16 vCPUs (AMD EPYC).", "RPBE bands of a bulk crystal, in VASP (3 atoms): 575 s on 32 vCPUs (AMD EPYC).", "PBEsol relaxation of a film, in VASP, 9 runs (9 to 10 atoms): 45 to 1,263 s each on 16 vCPUs (AMD EPYC, Intel Xeon).", "r²SCAN relaxation of a film, in VASP, 2 runs (9 to 10 atoms): 109 to 611 s each on 16 vCPUs (AMD EPYC).", "r²SCAN single point of a film, in VASP, 5 runs (9 to 10 atoms): 169 to 771 s each on 16 vCPUs (AMD EPYC, Intel Xeon).", "r²SCAN bands of a film, in VASP, 2 runs (9 to 10 atoms): 1,847 to 1,897 s each on 16 vCPUs (AMD EPYC).", "r²SCAN single point of a bulk crystal, in VASP (3 atoms): 104 s on 16 vCPUs (Intel Xeon).", "PBEsol bands of a film, in VASP, 2 runs (9 to 10 atoms): 556 to 1,199 s each on 16 vCPUs (AMD EPYC).", "PBEsol single point of a bulk crystal, in VASP (3 atoms): 59 s on 16 vCPUs (Intel Xeon).", "RPBE bands of a film, in VASP, 2 runs (9 to 10 atoms): 746 to 1,103 s each on 16 vCPUs (AMD EPYC, Intel Xeon).", "RPBE single point of a bulk crystal, in VASP (3 atoms): 60 s on 16 vCPUs (Intel Xeon).", "PBEsol relaxation of a film, in VASP, which ended unfinished, 4 runs (10 atoms): 1,379 to 1,626 s each on 16 vCPUs (AMD EPYC).", "r²SCAN relaxation of a molecule, in VASP, 2 runs (2 atoms): 24 to 63 s each on 16 vCPUs (AMD EPYC).", "r²SCAN single point of a molecule, in VASP (2 atoms): 34 s on 16 vCPUs (AMD EPYC).", "PBEsol single point of a film, in VASP (9 atoms): 79 s on 16 vCPUs (AMD EPYC).", "PBEsol relaxation of a molecule, in VASP, 2 runs (2 atoms): 14 to 30 s each on 16 vCPUs (AMD EPYC).", "PBEsol single point of a molecule, in VASP (2 atoms): 14 s on 16 vCPUs (AMD EPYC).", "RPBE single point of a film, in VASP (9 atoms): 69 s on 16 vCPUs (AMD EPYC).", "RPBE relaxation of a molecule, in VASP, 2 runs (2 atoms): 17 to 28 s each on 16 vCPUs (AMD EPYC).", "RPBE single point of a molecule, in VASP (2 atoms): 13 s on 16 vCPUs (AMD EPYC)."]}